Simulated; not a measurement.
{"formula": "SmScO3", "space_group": "Pnma", "property": "relaxed structure and ground state", "method": {"name": "B3LYP", "program": "our DFT code", "in_general": "The crystal is relaxed with density functional theory in our DFT code, a plane-wave PAW code, using B3LYP, a hybrid functional that was fitted to molecules, with a fifth of exact exchange, with spin. DFT starts from a learned potential's guess (PET-MAD or PET-OMat) where that lies near the starting structure, and from the starting structure too where the guess goes far. A few collinear magnetic orders are tried wherever a moment survives, and the relaxation keeps the starting symmetry unless such an order lowers it. All this is at 0 K, for perfectly ordered crystals, without zero-point energy, spin–orbit coupling, a Hubbard U or long-range dispersion forces. Here r²SCAN relaxes each crystal first and searches its magnetic orders. B3LYP then relaxes it again on a coarser k-mesh, and its energy is corrected to the usual mesh by the change that r²SCAN shows between the two. In HSE06, where we tested it, that leaves an error of about 2 meV per atom in an insulator, and up to 20 in a metal. Where both functionals give a crystal no moments and a gap of over 0.15 eV, and r²SCAN shows that the coarser mesh displaces its structure, that is corrected in the same way.", "caveats": ["Holding 4f in the core can leave false steps in formation energy against La and Lu, which keep it in the valence. We haven't measured them in B3LYP. A frozen 4f shell overstates the lanthanides' contraction. In our r²SCAN tests against measured cells, insulators' volumes were typically 2% too large with Pr or Nd and 1 to 2% too small with Dy to Tm, against 0.5% too large with Y, La or Lu.", "Our PAW files hold the 4f electrons of Sm in the core, as those of a trivalent ion, so its 4f moments and levels are left out unless a method treats that shell by name."]}, "notes": ["Sm is calculated as trivalent, with its 4f electrons held in the core, so their moment and levels are left out. Its PAW file is pslibrary's, regenerated by Quantum ESPRESSO 7.5's atomic code with an added f projector that was set by agreement with VASP.", "Holding 4f in the core can leave false steps in formation energy against La and Lu, which keep it in the valence. We haven't measured them in B3LYP. A frozen 4f shell overstates the lanthanides' contraction. In our r²SCAN tests against measured cells, insulators' volumes were typically 2% too large with Pr or Nd and 1 to 2% too small with Dy to Tm, against 0.5% too large with Y, La or Lu."], "structure": {"cell": {"a": 5.808, "b": 8.047, "c": 5.552}, "sites": [["Sm", "4c", 0.0587, 0.25, 0.4824], ["Sc", "4a", 0, 0, 0], ["O", "4c", 0.4527, 0.25, 0.6175], ["O", "8d", 0.198, 0.5618, 0.6965]], "relaxed_in": "B3LYP", "starting_structure": "a measured one from the Crystallography Open Database", "before_relaxation": {"space_group": "Pnma", "cell": {"a": 5.762, "b": 7.967, "c": 5.534}, "sites": [["Sm", "4c", 0.0569, 0.25, 0.4854], ["Sc", "4a", 0, 0, 0], ["O", "4c", 0.4512, 0.25, 0.6118], ["O", "8d", 0.1944, 0.5606, 0.6986]]}}, "values": {"volume_Å3_per_atom": 12.98, "density_g_per_cm3": 6.23, "formation_energy_eV_per_atom": -3.841, "band_gap_eV": 6.45, "least_direct_gap_eV": 6.45, "magnetic_order_without_4f_moments": "none"}, "measured": ["Measured at an unlisted temperature: a = 5.762 Å, b = 7.967 Å and c = 5.534 Å (Liferovich and Mitchell, Journal of Solid State Chemistry 177, 2188, 2004; COD 1532830). The relaxed volume is 2.1% larger. In the measured cell, the relaxed fractional coordinates put every atom within 0.04 Å of its measured place."], "notes_on_the_results": {"notes": ["Relaxed SmScO₃: space group Pnma, 20 atoms in the primitive cell, 12.98 Å³ per atom, 6.23 g/cm³", "Neighbours: Sm has 8 O at 2.31 to 2.89 Å [1 more O at 3.39 Å]. Sc has 6 O (2 at 2.10, 2 at 2.12 and 2 at 2.13 Å) [ScO₆ octahedron]. O1 has 2 Sc at 2.13 Å and 2 Sm at 2.31 and 2.41 Å. O2 has 2 Sc at 2.10 and 2.12 Å (144° apart) and 3 Sm (1 at 2.35, 1 at 2.61 and 1 at 2.89 Å). The shortest Sm–Sc distance is 3.26 Å and Sm–Sm 3.88 Å.", "Formation energy: −3.841 eV per atom, from rhombohedral Sm (space group R-3m), hcp Sc (space group P6_3/mmc, ferromagnetic in the lowest state that our search found in B3LYP, unlike the real metal) and O₂ molecules.", "Magnetism: no moments. Sm's 4f moment is left out, since its 4f electrons are held in the core.", "r²SCAN had relaxed the crystal to 12.68 Å³ per atom.", "Band gap (B3LYP): 6.45 eV, direct, at Γ. On this structure r²SCAN's gap is 4.95 eV, and direct."]}, "run_times": {"this_calculation": ["Our DFT code, r²SCAN single point, 4 runs (20 atoms): from 6 s (18 k-points) to 26 s (150 k-points) on 4 vCPUs, summing to 60 s.", "Our DFT code, r²SCAN relaxation (20 atoms, 36 k-points, 5 steps): 10 s on 4 vCPUs (AMD EPYC 9R45).", "Our DFT code, B3LYP relaxation (20 atoms, 18 k-points, 6 steps): 2.6 min on 16 vCPUs (AMD EPYC).", "Our DFT code, r²SCAN single point with band energies (20 atoms, 36 k-points, bands at 72 k-points): 12 s on 16 vCPUs (AMD EPYC).", "Our DFT code, r²SCAN single point with band energies (20 atoms, 36 k-points, bands at 4 k-points): 7 s on 4 vCPUs (AMD EPYC).", "Our DFT code, B3LYP single point (20 atoms, 24 k-points): 19 s on 16 vCPUs (AMD EPYC).", "Together these used 56 vCPU-minutes."]}}